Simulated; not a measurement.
{"material": "amorphous SiO₂/largely crystalline HfO₂ with an oxide layer of 50% Al and 50% Na", "family": "dipole layers between amorphous silica and largely crystalline hafnia", "design": {"dopant": "Na", "codopant": "Al", "share": 50}, "added_cations_1e14_per_cm2": {"Al": 3.63, "Na": 3.63}, "method": "Learned potentials made this structure. NEP89 quenched the two films, and PET-MAD relaxed them, and then, with every mass set to 25 u, melted the middle of the stack at 5000 K, held it at 3200 K for 4.5 ps, cooled it to 1400 K in 9 ps and then to 100 K, and relaxed it. r²SCAN at 500 eV (PAW, Γ point, dipole correction) then relaxed it for up to 12 steps, towards 0.12 eV/Å. Atoms tagged 0 stayed where the potentials put them, and those tagged 2 moved as one body. The undoped stacks' and crystalline oxides' values were calculated beforehand in the DFT code, with the same PAW files. A threshold shift is the vacuum step of a blank, which is the same stack with a layer of HfO₂, less this stack's.", "check_against_measurements": "This method missed its check: for six elements, differences between mean shifts were 0.32 V off, where 0.25 was allowed and predicting no change gives 0.44. That supports a large change's direction, and not its size. The other quantities are unchecked. Measured with Al alone, in other stacks: +40 mV for each 10¹⁴/cm² (Suarez-Segovia et al., IEEE Electron Device Letters), and +0.12 V for 0.56 nm of its oxide (Zheng et al., IEEE Transactions on Electron Devices, 2022). No measured shift was compared for Na.", "limits": "There is no silicon channel, gate metal or fixed charge, and the layer was put at the interface by hand. The potentials have no explicit long-range electrostatics. PET-MAD's energies favour large dipoles more than r²SCAN's do, so it probably exaggerates differences between layers. The slab's free faces can set its gap. The melt's height is fixed by an assumed volume for each oxide, which the added thickness mostly repeats.", "note": "This is one small glass. Its step scatters from glass to glass by 0.6 to 1.2 V, depending on the layer, so only the mean of many is a prediction. A state's shares are as the DFT code divides it among the atoms, and another division would give other shares.", "zero_of_the_shifts": "The blank only adds HfO₂ to HfO₂, which should shift nothing, yet its vacuum step lies 0.26 ± 0.05 V from that of the stack with no layer, for an unknown cause. So the zero of these shifts is unsure by about that much, and those from the blank were mostly more negative than the measured ones.", "threshold_shift_of_all_cells_V": {"mean": -0.811, "standard_error": 0.077, "cells": 125, "mean_from_the_stack_with_no_layer": -0.545}, "r2SCAN": {"vacuum_step_hafnia_less_silica_eV": -2.594, "slab_gap_eV": 3.201, "highest_filled_state_shares": {"O": 0.95, "Si": 0.04, "Hf": 0.0, "Na": 0.0, "Al": 0.01}, "lowest_empty_state_shares": {"O": 0.39, "Si": 0.0, "Hf": 0.6, "Na": 0.0, "Al": 0.01}, "threshold_shift_V": 1.364, "largest_force_left_eV_per_angstrom": 0.095, "dopants": {"Al": {"effective_coordination_number": 4.12, "oxygen_bond_angstrom": 1.79, "share_of_its_oxygens_on_Si": 0.41, "share_of_its_oxygens_on_Hf": 0.71}, "Na": {"effective_coordination_number": 4.58, "oxygen_bond_angstrom": 2.455, "share_of_its_oxygens_on_Si": 0.41, "share_of_its_oxygens_on_Hf": 0.65}}, "Si_O_Si_bridges": 43, "oxygens_on_one_Si": 11, "O_O_bonds": 0}, "structure_from_the_learned_potentials": {"cell_angstrom": [10.5, 10.5, 28.0], "elements": "O Si O O Si Si O O O O O Si O Si O Si O O Si O O O O Si Si O Si O Si O Si O O O Si Si O O Si O O O Si O Si O Si Si Si O O O Si Si O O O Si O O O O O O O Si O O O O O O O O O Hf Hf O O O O O O O O Hf O O O O O O O Hf O O O O O O Hf Hf O O O O Hf O Hf Hf O O O Hf Hf O O O O Hf O O O Hf O Hf O O O Hf Hf Hf O Hf O Hf O Hf Hf Hf Hf O O Hf O O Na O O O Al Al Al Al O O O Na Na Na", "tags": "1000001100100110001011011011110010101011100100010011000011100010000010102122111222221221122212122111122111111221111212211121222222222211112211111111111111111111", "positions_angstrom": [[8.437, 9.264, 9.5], [5.124, 1.172, 6.105], [5.323, 3.706, 8.443], [8.865, 1.651, 5.808], [7.66, 2.62, 6.327], [10.136, 1.412, 6.778], [9.36, 2.052, 10.158], [3.697, 0.333, 10.315], [8.237, 4.099, 6.074], [4.528, 6.225, 8.449], [9.882, 8.851, 11.672], [8.641, 9.618, 7.935], [7.549, 8.554, 5.083], [3.615, 0.946, 11.788], [2.595, 2.228, 11.855], [0.167, 6.698, 8.469], [8.772, 8.165, 7.233], [3.753, 8.69, 8.91], [2.824, 9.963, 9.269], [9.89, 0.076, 7.656], [10.187, 1.549, 12.551], [5.095, 1.24, 12.39], [0.75, 8.021, 7.673], [0.744, 8.382, 10.921], [8.384, 9.196, 11.127], [2.434, 0.303, 7.969], [5.704, 7.772, 11.493], [5.24, 6.388, 12.166], [2.196, 3.582, 10.79], [3.265, 4.255, 9.754], [5.025, 7.752, 8.493], [9.002, 6.321, 5.264], [6.199, 1.856, 10.162], [10.246, 2.674, 7.806], [8.872, 1.606, 11.645], [6.013, 2.256, 8.64], [7.638, 2.496, 12.261], [3.163, 4.462, 7.046], [0.161, 2.762, 9.454], [2.662, 4.663, 12.087], [7.284, 8.215, 11.85], [3.552, 1.296, 5.725], [1.809, 5.321, 6.743], [1.436, 9.5, 9.995], [9.44, 5.14, 6.293], [1.423, 5.681, 8.296], [2.34, 0.419, 6.359], [0.671, 6.2, 15.53], [8.935, 7.883, 5.624], [7.305, 10.165, 7.21], [0.541, 4.066, 10.53], [0.062, 7.182, 14.38], [4.047, 4.688, 8.438], [1.264, 8.144, 6.124], [5.156, 1.198, 7.743], [0.493, 4.634, 6.023], [5.897, 7.846, 9.859], [6.098, 2.367, 11.708], [8.097, 0.181, 11.641], [9.471, 5.82, 7.77], [0.996, 1.225, 5.953], [10.416, 8.448, 5.22], [1.813, 7.901, 12.028], [2.024, 6.709, 5.877], [6.22, 2.295, 5.615], [6.49, 9.203, 6.162], [7.465, 2.416, 7.931], [5.609, 8.139, 7.018], [0.12, 7.122, 10.031], [2.268, 9.375, 5.836], [1.676, 2.271, 9.634], [5.518, 10.246, 5.427], [4.38, 5.068, 22.867], [7.63, 3.574, 16.169], [6.865, 10.317, 21.099], [8.34, 3.318, 22.486], [9.902, 6.94, 18.66], [1.398, 0.239, 15.212], [2.072, 5.472, 15.566], [1.615, 3.314, 21.1], [4.382, 8.566, 22.864], [6.862, 3.318, 21.104], [9.587, 3.326, 20.899], [4.383, 1.567, 22.864], [8.445, 8.634, 18.78], [5.75, 5.068, 21.394], [4.34, 10.319, 20.907], [2.562, 2.713, 14.431], [0.545, 9.881, 17.322], [1.615, 6.814, 21.103], [1.94, 1.562, 22.914], [9.635, 1.57, 22.852], [4.84, 3.678, 17.028], [0.501, 5.065, 21.386], [3.265, 10.345, 17.424], [7.194, 8.569, 22.915], [1.94, 5.062, 22.916], [0.615, 1.539, 19.237], [0.436, 8.478, 19.345], [2.134, 2.629, 17.156], [0.516, 1.344, 16.721], [0.504, 8.563, 21.383], [4.336, 6.82, 20.908], [5.623, 4.964, 19.307], [0.474, 7.147, 16.872], [10.225, 2.28, 15.131], [3.178, 3.857, 15.79], [10.182, 3.36, 17.528], [2.204, 8.964, 16.467], [0.505, 1.564, 21.382], [7.195, 1.566, 22.914], [5.597, 6.592, 17.113], [3.089, 4.596, 18.77], [4.716, 10.403, 18.665], [4.24, 6.524, 18.746], [1.94, 8.566, 22.914], [2.697, 0.015, 12.809], [6.864, 6.817, 21.104], [1.617, 10.315, 21.097], [1.319, 1.447, 13.633], [6.172, 10.116, 17.413], [9.899, 5.157, 15.479], [9.633, 5.07, 22.86], [6.17, 4.897, 15.935], [9.635, 8.566, 22.855], [8.341, 6.816, 22.487], [4.335, 3.323, 20.909], [9.588, 6.818, 20.898], [7.193, 5.067, 22.917], [3.086, 3.313, 22.493], [8.341, 10.316, 22.484], [5.752, 1.567, 21.392], [9.591, 10.318, 20.898], [3.087, 10.314, 22.49], [3.009, 7.608, 17.738], [8.675, 7.055, 15.306], [8.349, 6.585, 17.284], [6.883, 8.237, 17.581], [3.087, 6.813, 22.493], [5.753, 8.568, 21.392], [1.251, 3.482, 18.764], [9.054, 0.962, 17.524], [5.4, 8.397, 19.19], [9.771, 10.18, 18.823], [3.068, 8.439, 14.73], [7.606, 8.656, 15.719], [7.467, 0.745, 15.906], [0.354, 5.242, 19.265], [4.67, 4.704, 14.532], [4.654, 8.779, 12.248], [4.363, 4.913, 12.592], [9.365, 3.581, 15.977], [4.625, 3.531, 18.899], [3.031, 8.754, 12.99], [7.172, 6.074, 14.646], [5.247, 1.803, 19.17], [5.388, 3.747, 11.883], [8.22, 3.002, 18.815], [0.725, 5.802, 12.181], [5.466, 7.81, 14.401]]}, "structure_after_r2SCAN": {"cell_angstrom": [10.5, 10.5, 28.0], "elements": "O Si O O Si Si O O O O O Si O Si O Si O O Si O O O O Si Si O Si O Si O Si O O O Si Si O O Si O O O Si O Si O Si Si Si O O O Si Si O O O Si O O O O O O O Si O O O O O O O O O Hf Hf O O O O O O O O Hf O O O O O O O Hf O O O O O O Hf Hf O O O O Hf O Hf Hf O O O Hf Hf O O O O Hf O O O Hf O Hf O O O Hf Hf Hf O Hf O Hf O Hf Hf Hf Hf O O Hf O O Na O O O Al Al Al Al O O O Na Na Na", "tags": "1000001100100110001011011011110010101011100100010011000011100010000010102122111222221221122212122111122111111221111212211121222222222211112211111111111111111111", "positions_angstrom": [[8.447, 9.271, 9.5], [5.124, 1.172, 6.105], [5.323, 3.706, 8.443], [8.865, 1.651, 5.808], [7.66, 2.62, 6.327], [10.136, 1.412, 6.778], [9.298, 2.069, 10.114], [3.739, 0.358, 10.268], [8.237, 4.099, 6.074], [4.528, 6.225, 8.449], [9.899, 8.897, 11.659], [8.641, 9.618, 7.935], [7.549, 8.554, 5.083], [3.641, 0.961, 11.738], [2.616, 2.241, 11.799], [0.167, 6.698, 8.469], [8.772, 8.165, 7.233], [3.753, 8.69, 8.91], [2.837, 9.969, 9.258], [9.89, 0.076, 7.656], [10.177, 1.516, 12.444], [5.098, 1.276, 12.383], [0.75, 8.021, 7.673], [0.746, 8.404, 10.891], [8.392, 9.204, 11.117], [2.434, 0.303, 7.969], [5.729, 7.789, 11.443], [5.207, 6.403, 12.063], [2.16, 3.576, 10.739], [3.245, 4.242, 9.732], [5.025, 7.752, 8.493], [9.002, 6.321, 5.264], [6.217, 1.843, 10.157], [10.246, 2.674, 7.806], [8.831, 1.604, 11.596], [6.013, 2.256, 8.64], [7.63, 2.513, 12.257], [3.163, 4.462, 7.046], [0.125, 2.759, 9.441], [2.611, 4.661, 12.04], [7.313, 8.194, 11.839], [3.552, 1.296, 5.725], [1.809, 5.321, 6.743], [1.443, 9.536, 9.989], [9.44, 5.14, 6.293], [1.423, 5.681, 8.296], [2.34, 0.419, 6.359], [0.616, 6.285, 15.286], [8.935, 7.883, 5.624], [7.305, 10.165, 7.21], [0.503, 4.07, 10.489], [0.023, 7.26, 14.125], [4.047, 4.688, 8.438], [1.264, 8.144, 6.124], [5.156, 1.198, 7.743], [0.493, 4.634, 6.023], [5.938, 7.874, 9.822], [6.096, 2.392, 11.68], [8.054, 0.18, 11.633], [9.471, 5.82, 7.77], [0.996, 1.225, 5.953], [10.416, 8.448, 5.22], [1.838, 7.885, 11.952], [2.024, 6.709, 5.877], [6.22, 2.295, 5.615], [6.49, 9.203, 6.162], [7.465, 2.416, 7.931], [5.609, 8.139, 7.018], [0.104, 7.141, 10.024], [2.268, 9.375, 5.836], [1.635, 2.254, 9.632], [5.518, 10.246, 5.427], [4.31, 5.173, 22.612], [7.625, 3.634, 15.958], [6.795, 10.422, 20.844], [8.27, 3.422, 22.231], [9.85, 7.047, 18.386], [1.332, 0.246, 15.028], [1.973, 5.474, 15.327], [1.545, 3.419, 20.845], [4.313, 8.671, 22.608], [6.792, 3.423, 20.848], [9.517, 3.43, 20.644], [4.313, 1.672, 22.609], [8.393, 8.728, 18.504], [5.68, 5.173, 21.139], [4.27, 10.424, 20.652], [2.672, 2.623, 14.354], [0.517, 9.993, 17.149], [1.545, 6.918, 20.848], [1.87, 1.667, 22.659], [9.565, 1.674, 22.597], [4.826, 3.74, 16.824], [0.432, 5.169, 21.13], [3.239, 10.418, 17.188], [7.124, 8.673, 22.66], [1.87, 5.166, 22.66], [0.534, 1.645, 19.002], [0.359, 8.575, 19.102], [2.129, 2.696, 17.008], [0.506, 1.44, 16.522], [0.435, 8.668, 21.128], [4.266, 6.924, 20.653], [5.596, 5.05, 19.063], [0.471, 7.256, 16.622], [10.3, 2.419, 14.906], [3.154, 3.911, 15.608], [10.165, 3.459, 17.284], [2.135, 9.027, 16.276], [0.435, 1.668, 21.127], [7.126, 1.671, 22.658], [5.543, 6.678, 16.853], [3.054, 4.707, 18.521], [4.697, 10.491, 18.402], [4.201, 6.618, 18.498], [1.87, 8.67, 22.659], [2.708, 0.016, 12.719], [6.794, 6.922, 20.849], [1.548, 10.419, 20.842], [1.333, 1.48, 13.484], [6.151, 10.213, 17.159], [9.817, 5.272, 15.254], [9.563, 5.174, 22.604], [6.155, 4.95, 15.731], [9.565, 8.67, 22.6], [8.271, 6.92, 22.232], [4.265, 3.427, 20.654], [9.518, 6.923, 20.643], [7.123, 5.172, 22.662], [3.016, 3.418, 22.238], [8.271, 10.42, 22.229], [5.682, 1.671, 21.137], [9.521, 10.422, 20.643], [3.017, 10.418, 22.235], [2.946, 7.708, 17.576], [8.6, 7.138, 14.976], [8.307, 6.701, 16.989], [6.84, 8.324, 17.302], [3.017, 6.918, 22.238], [5.683, 8.672, 21.137], [1.201, 3.595, 18.54], [9.017, 1.065, 17.241], [5.37, 8.498, 18.936], [9.69, 10.287, 18.569], [3.051, 8.43, 14.605], [7.511, 8.719, 15.431], [7.426, 0.786, 15.59], [0.293, 5.358, 19.014], [4.632, 4.778, 14.368], [4.687, 8.806, 12.192], [4.323, 4.937, 12.472], [9.357, 3.67, 15.731], [4.586, 3.622, 18.662], [3.046, 8.763, 12.877], [7.114, 6.094, 14.402], [5.21, 1.897, 18.941], [5.374, 3.771, 11.8], [8.15, 3.07, 18.478], [0.678, 5.795, 12.042], [5.348, 7.768, 14.318]]}, "run_times": ["melt and quench of 2 cells with the learned potential PET-MAD, 64 runs (160 atoms): 2,497 to 6,176 s each on 4 vCPUs (AMD EPYC, Intel Xeon).", "r²SCAN relaxation, 125 runs (160 atoms): 102 to 936 s each on 16 vCPUs (AMD EPYC, Intel Xeon).", "HSE06 single point, 4 runs (160 atoms): 386 to 855 s each on 16 vCPUs (AMD EPYC, Intel Xeon)."]}